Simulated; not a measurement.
{"formula": "TlBr2Cl", "space_group": "Pnna", "property": "band gap", "method": {"name": "HSE06, without phonons or spin–orbit coupling, but for the values that name the coupling", "program": "dft", "known_error": "In our tests on 150 semiconductors to which it gave 1 to 4 eV, HSE06 missed the measured gap by 0.3 eV on average, and was up to about 1 eV too narrow in ionic ones."}, "notes": ["HSE06's band edges were sought on its k-mesh, at points where the ground state's bands lie at or near their edges, and where its own levels pointed to a narrower gap. So a place that symmetry doesn't fix is usually taken from those bands, and is only rough.", "The change that spin–orbit coupling makes to the gap is from HSE06 made self-consistent with it.", "In our tests on 16 gaps under 4 eV, HSE06 with the coupling was 0.2 eV narrower than measured on average, and it can be 1 eV narrower in an ionic crystal.", "Coordinates of k are in the reciprocal axes of the conventional cell."], "structure": {"cell": {"a": 6.679, "b": 6.23, "c": 11.472}, "sites": [["Tl", "4c", 0.25, 0, 0.0956], ["Br", "8e", 0.0753, 0.2498, 0.9142], ["Cl", "4d", 0.0712, 0.25, 0.25]], "relaxed_in": "r²SCAN+rVV10", "starting_structure": "a calculated one from the Alexandria database"}, "values": {"band_gap_eV": 2.2, "gap_type": "indirect", "valence_top_at": "near k = (0.33, 0, 0)", "conduction_bottom_at": "Γ", "least_direct_gap_eV": 2.27, "least_direct_gap_at": "Γ", "band_gap_with_spin_orbit_eV": 2.14, "least_direct_gap_with_spin_orbit_eV": 2.21}, "ground_state": {"method": "r²SCAN+rVV10", "program": "dft", "energy_above_hull_meV_per_atom": 11, "band_gap_eV": 1.53, "band_gap_with_spin_orbit_eV": 1.5, "magnetic_order": "none"}, "run_times": {"this_property": ["HSE06 single point with band energies, 2 runs (16 atoms): 17 s (8 k-points, bands at 1 k-point) and 48 s (24 k-points, bands at 7 k-points) on 16 vCPUs (Intel Xeon).", "HSE06+SOC single point with band energies (16 atoms, 8 k-points, bands at 1 k-point): 36 s on 32 vCPUs (Intel Xeon).", "Together these used 37 vCPU-minutes."]}}